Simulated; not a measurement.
{"formula": "KAuPSeS2", "space_group": "C2/m", "property": "spin–orbit splittings at the band edges", "method": {"name": "r²SCAN with spin–orbit coupling", "program": "dft", "known_error": "In our tests on 11 semiconductors with no atom heavier than tellurium, r²SCAN's split-off energies were typically 5% under the measured ones (in Carrier and Wei, arXiv:cond-mat/0403409), while its gaps are usually too narrow, and its spin splittings have had only one test against measurement (Sakano et al., arXiv:1205.3005)."}, "notes": ["The bands, and so the gap, were made self-consistent with spin–orbit coupling, with no atom moved.", "The crystal has an inversion, which with time reversal keeps every level twofold, so no band's spins are split.", "Coordinates of k are in the reciprocal axes of the conventional cell.", "The remaining notes are on the crystal's structure and ground state.", "The gap in r²SCAN+rVV10 is typically 20 to 30% too narrow, by our tests."], "structure": {"cell": {"a": 12.072, "b": 6.875, "c": 7.892, "beta": 115.69}, "sites": [["K", "4i", 0.2041, 0, 0.7219], ["Au", "4g", 0, 0.2449, 0], ["P", "4i", 0.4735, 0, 0.3445], ["Se", "4i", 0.2778, 0, 0.1893], ["S", "8j", 0.0619, 0.2513, 0.3204]], "relaxed_in": "r²SCAN+rVV10", "starting_structure": "a calculated one from the Open Quantum Materials Database"}, "values": {"r²SCAN_gap_without_the_coupling_eV": 1.68, "r²SCAN_gap_with_the_coupling_eV": 1.6, "valence_top_at": "zone-boundary point k = (1, 0, −0.5)", "conduction_bottom_at": "near k = (0.39, 0, −0.56)", "valence_spin_splitting_meV": 0, "valence_spin_splitting_coefficient_α_eV_Å": 0, "conduction_spin_splitting_meV": 0, "conduction_spin_splitting_coefficient_α_eV_Å": 0}, "ground_state": {"method": "r²SCAN+rVV10", "program": "dft", "energy_above_hull_meV_per_atom": 2, "magnetic_order": "none"}, "notes_on_the_results": {"notes": ["Without the coupling, neither edge is a threefold level that lies clear of the other bands, so no split-off energy is given."]}, "run_times": {"this_property": ["r²SCAN single point, 2 runs (12 atoms): 7 s (30 k-points) and 34 s (144 k-points) on 4 vCPUs (Intel Xeon).", "r²SCAN single point with band energies (12 atoms, 30 k-points, bands at 76 k-points): 17 s on 16 vCPUs (Intel Xeon).", "r²SCAN single point with band energies, 2 runs (12 atoms, 30 k-points): 16 s (bands at 11 k-points) and 21 s (bands at 29 k-points) on 4 vCPUs (Intel Xeon).", "r²SCAN+SOC single point with band energies (12 atoms, 30 k-points, with a search for the band edges over many further k-points): 12 s on 16 vCPUs (AMD EPYC).", "Together these used 13 vCPU-minutes."]}}